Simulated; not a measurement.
{"formula": "Fe5Pd6Au", "space_group": "Immm", "property": "magnetic ground state among collinear orders", "method": {"name": "r²SCAN", "program": "dft", "known_error": "On metals of V to Ni other than oxides and halides in our tests, it told rightly whether a magnet has a net moment or is an antiferromagnet in 82 of 96, made strong magnets' net moments 14% too large on average, and gave moments to 13 of 22 that have no magnetic order. Its competing phases and elements may have used any of our builds. Put on one zero, their energies agreed within 0.13 meV per atom in nine of ten, but about one magnetic run in fifty ended in another state."}, "notes": ["The moments are spins alone, and a site's is that within a sphere whose radius is about 0.4 of its atom's shortest bond.", "A label such as Fe1 counts that element's sites, in the structure's order.", "The values with spin–orbit coupling rest on a further run, with no atom moved and the spins started along c. All the others leave it out.", "Moments that are too large can reverse the polarisation's sign, as they do in iron.", "r²SCAN puts the magnetic metals Cr, Fe and Co too low in energy beside many of their compounds, so one that has been made can seem unstable, most of all where that element is among its competing phases.", "In our tests r²SCAN made most magnetic metals' net moments too large, a few by over half. A weak moment can be several times too large, and even a large one may not be real."], "caution": "Some of these results are doubtful; see the notes after them.", "structure": {"cell": {"a": 3.863, "b": 7.525, "c": 11.703}, "sites": [["Fe", "2a", 0, 0, 0], ["Fe", "4i", 0, 0, 0.3293], ["Fe", "4j", 0.5, 0, 0.1731], ["Pd", "4h", 0, 0.2679, 0.5], ["Pd", "8l", 0, 0.243, 0.1684], ["Au", "2d", 0.5, 0, 0.5]], "relaxed_in": "r²SCAN", "starting_structure": "a calculated one from the Alexandria database"}, "values": {"magnetic_order": "ferromagnetic", "kind_of_order_is_decided_in_this_method": true, "net_moment_μB_per_formula_unit": 18.07, "magnetisation_T": 1.24, "site_moments_μB": {"Fe1": 3.34, "Fe2": 3.36, "Fe3": 3.28, "Pd1": 0.34, "Pd2": 0.34, "Au": 0.07}, "spin_polarisation_at_fermi_level_percent": -54, "with_spin_orbit": {"sizes_of_spin_moments_μB": {"Fe": 3.31, "Pd": 0.33}, "net_spin_moment_μB_per_formula_unit": 17.92}, "without_it_on_the_same_k_points": {"sizes_of_spin_moments_μB": {"Fe": 3.31, "Pd": 0.33}, "net_spin_moment_μB_per_formula_unit": 17.92}, "list_of_orders": [{"order": "parallel spins", "energy_meV_per_magnetic_atom": 0}, {"order": "spins opposed in none of the Fe2–Fe3 pairs at 2.66 Å, none of the Fe1–Fe3 pairs at 2.80 Å and half of the Fe2–Fe3 pairs at 3.76 Å", "energy_meV_per_magnetic_atom": 42}, {"order": "spins opposed in 1/4 of the Fe2–Fe3 pairs at 2.66 Å, 1/4 of the Fe1–Fe3 pairs at 2.80 Å and none of the Fe2–Fe3 pairs at 3.76 Å", "energy_meV_per_magnetic_atom": 68}, {"order": "spins opposed in all of the Fe2–Fe3 pairs at 2.66 Å, all of the Fe1–Fe3 pairs at 2.80 Å and all of the Fe2–Fe3 pairs at 3.76 Å", "energy_meV_per_magnetic_atom": 132}]}, "ground_state": {"method": "r²SCAN", "program": "dft", "energy_above_hull_meV_per_atom": 17}, "notes_on_the_results": {"notes": ["By their coarse meshes of k-points, the list's energies can be several meV off.", "The polarisation is averaged over about 0.1 eV, and is negative since it favours the minority spin.", "This is the lowest state found from 24 collinear starts. The list's distances and energies, per Fe, are from rougher runs with fewer k-points, on the structure relaxed from parallel spins. With the two compared states relaxed and with the full k-points, the best other state lies 39 meV per Fe higher. The list leaves out further states, from +70 up."]}}